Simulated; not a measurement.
{"formula": "Mg2WIr5B2", "space_group": "P4/mbm", "property": "electric field gradients and quadrupole couplings", "method": {"name": "r²SCAN", "program": "dft", "known_error": "These runs use's own PAW data, which differ from the ground state's."}, "notes": ["The gradients are for atoms at rest. Vzz is the tensor's principal value of largest size. A coupling is the size of eQVzz/h, for the isotope's tabulated quadrupole moment Q (Stone, IAEA, INDC(NDS)-0833, 2021). A site's number counts its element's sites in the structure's order.", "Spin–orbit coupling is left out, which can move the gradients at and beside W and Ir. In our tests it moved some heavy elements' by next to nothing, and Bi's in Bi₂Se₃ by over half.", "We haven't compared a gradient at W with measurement, so the known error doesn't cover it."], "caution": "Some of these results are doubtful; see the notes after them.", "values": {"sites": {"Mg": {"Vzz_1e21_V_per_m2": 0.33, "asymmetry": 0.28, "isotope": "25Mg", "quadrupole_coupling_size_MHz": 1.61, "highest_NQR_line_MHz": 0.475}, "W": {"Vzz_1e21_V_per_m2": -18.1, "asymmetry": 0.0}, "Ir1": {"Vzz_1e21_V_per_m2": -8.28, "asymmetry": 0.26, "Vzz_axis": "at right angles to c", "isotope": "191Ir", "quadrupole_coupling_size_MHz": 163, "highest_NQR_line_MHz": 82.6}, "Ir2": {"Vzz_1e21_V_per_m2": 14.1, "asymmetry": 0.1, "Vzz_axis": "at right angles to c", "isotope": "191Ir", "quadrupole_coupling_size_MHz": 278, "highest_NQR_line_MHz": 139}, "B": {"Vzz_1e21_V_per_m2": 0.18, "asymmetry": 0.71, "isotope": "11B", "quadrupole_coupling_size_MHz": 0.179, "highest_NQR_line_MHz": 0.097}}}, "structure": {"cell": {"a": 9.613, "c": 2.899}, "sites": [["Mg", "4g", 0.1778, 0.6778, 0], ["W", "2a", 0, 0, 0], ["Ir", "2c", 0, 0.5, 0.5], ["Ir", "8j", 0.0715, 0.2209, 0.5], ["B", "4g", 0.379, 0.879, 0]], "relaxed_in": "r²SCAN", "starting_structure": "a calculated one from the Alexandria database"}, "ground_state": {"method": "r²SCAN", "program": "dft", "energy_above_hull_meV_per_atom": 26, "magnetic_order": "none"}, "notes_on_the_results": {"notes": ["By Löwdin's projections in the DFT code, Ir1's d orbitals hold 8.01 electrons, and dxy + dx²−y² − (dxz + dyz)/2 − dz² is +0.34, with z along the axis of Vzz; Ir2's d orbitals hold 8.03 electrons, and dxy + dx²−y² − (dxz + dyz)/2 − dz² is −0.38, with z along the axis of Vzz. These counts move charge from anions to cations, so they compare only between sites with like neighbours, and to about 0.03 electron. A positive imbalance makes Vzz more positive, but uneven p orbitals, which aren't counted, often outweigh it.", "The gradient at Ir1 and Ir2 is less sure than the known error says.", "At Mg, W and B, a coarser mesh of k-points may change the gradient by up to a quarter, or by 0.04 × 10²¹ V/m² where it is small."]}, "run_times": {"this_property": ["r²SCAN single point with electric field gradients (20 atoms, 700 k-points): 2.7 min on 4 vCPUs (Intel Xeon).", "r²SCAN single point with electric field gradients on a coarser k-mesh as a check (20 atoms, 324 k-points): 61 s on 4 vCPUs (Intel Xeon).", "r²SCAN single point (20 atoms, 324 k-points): 25 s on 16 vCPUs (Intel Xeon).", "Together these used 21 vCPU-minutes."]}}